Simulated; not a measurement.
{"formula": "WSi2", "space_group": "P6_222", "property": "barrier to an atom's migration", "of": {"atom": "Si", "mechanism": "vacancy", "path": "the easiest that leads in all three directions"}, "method": {"name": "r²SCAN in a supercell, on paths from nudged elastic bands in the learned potential PET-MAD", "program": "The DFT code, with UPET 0.3.1 and ASE 3.30 for the paths"}, "notes": ["The barrier is the least energy, above the lowest form of one isolated vacancy, at which the hops that were found join into one network in three directions. The energy to make the vacancy, its binding to other defects, and zero-point motion are left out.", "The supercell has 72 atoms and repeats every 9.2 Å, with the crystal's lattice held. The supercell is neutral, but its vacancy may pass charge to the crystal's bands, and a real one may be charged.", "The potential's own values and the size corrections come from structures that the learned potential PET-MAD relaxed and DFT didn't. The potential was trained on r²SCAN.", "Each energy has its own size correction, for the strain between the defect and its periodic copies, which the potential finds in a cell of 288 atoms.", "For such a defect a potential can be much farther from DFT than for a simple ion in a salt.", "Fixed settings of the search for hops, unless a run says otherwise: BFGS relaxes the defect's forms to 0.015 eV/Å or for 150 steps, whichever comes first. A band starts with 5 to 9 images between its ends, and has springs of 1 eV/Å² and the improved tangent. FIRE moves it to 0.3 eV/Å or for 25 steps, and then, with its top image climbing and looser limits for the others, to 0.04 eV/Å or for 80 steps. A band that passes a resting place is split there. A top image that hasn't settled is then moved on its own, by BFGS. A hop is given up if its ends relax to other places, if over 0.12 eV/Å is left on its top image, or if an atom jumps over 2.2 Å between images. In a larger cell BFGS relaxes each form and saddle to 0.01 eV/Å or for 110 steps, with a saddle kept from moving along its band. Any band still running 120 minutes into the search is stopped, and so is any relaxation at 180 minutes.", "Fixed settings of DFT's correction of a hop: it takes up to 10 quasi-Newton steps, which start from the potential's force constants and move no atom over 0.2 Å. They end once the next is predicted to change the energy by under 0.02 eV, or 0.06 after the last that is allowed, and that change is added. A saddle whose first forces reach 0.15 eV/Å (rms) is also tested by a step off it, if any step is left.", "The values leave out spin–orbit coupling.", "The remaining notes are on the crystal's structure and ground state.", "A real form can lie above another if it is made at high pressure or temperature. DFT can also misrank two forms, as r²SCAN puts rutile above anatase, and hcp Co above bcc.", "In an intermetallic compound, boride, carbide or silicide of a transition metal, the gap in r²SCAN can be too wide as well as too narrow."], "caution": "Some of these results are doubtful; see the notes after them.", "values": {"barrier_in_all_three_directions_eV": 0.85, "hops_calculated_in_DFT": [{"between": "two Si sites", "length_Å": 2.56, "direction": "along ⟨1 −1 2⟩", "saddle_above_the_lowest_form_eV": 0.85}], "neighbours_of_the_moving_atom": {"at_the_limiting_saddle": "2 W at 2.38 Å and 4 Si at 2.43 to 2.74 Å", "nearest_other_atom_there": "W at 3.07 Å", "nearest_W_there_had_they_not_moved": "2.28 Å", "nearest_W_when_it_is_on_its_lattice_site": "5 at 2.58 to 2.67 Å"}, "size_correction_in_the_barrier_eV": 0.02, "by_the_learned_potential_alone": {"barrier_in_all_three_directions_eV": 0.91, "energies_along_the_limiting_hop_without_size_correction_eV": [0.01, 0.25, 0.67, 0.89, 0.71, 0.28, 0.0], "limiting_hop_bows_by_Å": 0.0}}, "structure": {"cell": {"a": 4.58, "c": 6.609}, "sites": [["W", "3c", 0.5, 0, 0], ["Si", "6i", 0.1636, 0.3272, 0]], "relaxed_in": "r²SCAN", "starting_structure": "a calculated one from the Materials Project"}, "ground_state": {"method": "r²SCAN", "program": "dft", "energy_above_hull_meV_per_atom": 72, "magnetic_order": "none"}, "notes_on_the_results": {"notes": ["The path also needs 1 other kind of hop, with a lower saddle, which this calculation left to the potential.", "The vacancy and the saddle were both started with a spin, and ended with none.", "On the potential's vacancy and saddle, r²SCAN found forces of 0.13 eV/Å (rms). Relaxing them in r²SCAN moved atoms by up to 0.20 Å. That took 1 step for the vacancy and 1 step for the saddle.", "The easiest path, which crosses the crystal along a, or along a like direction in a separate row, takes 0.47 eV, by a calculation that rests partly on structures which only the potential relaxed.", "In the supercell the potential has 0.52 eV for the saddle that limits its own easiest path, and on the same structures, with no atom moved, a second potential, PET-OMat, has 0.69 eV.", "The search follows a limited number of forms and hops, and can miss a lower path. Of 5 candidate hops, 3 were followed to a saddle.", "The remaining notes are on the crystal's structure and ground state.", "The crystal lies 72 meV per atom above another structure of this formula, a measured one (COD 1532195) in space group I4/mmm."]}, "run_times": {"this_property": ["The learned potential PET-MAD, relaxations and nudged elastic bands for a vacancy's hops (71 atoms, at least 3 paths, minima and saddles relaxed again with 287 atoms): 2.0 min on 16 vCPUs (AMD EPYC).", "The learned potential PET-MAD, finite-difference Hessian to precondition DFT's steps, 2 runs (71 atoms): 50 to 87 s each on 4 vCPUs (AMD EPYC).", "r²SCAN single point, 4 runs (71 atoms, 2×2×2 k-mesh, spin-polarised): 31 to 34 s each on 16 vCPUs (AMD EPYC), summing to 2.1 min.", "Together these used 76 vCPU-minutes."]}}